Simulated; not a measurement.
{"about": "The threshold displacement energy is the least kinetic energy that one atom of a crystal has to be given for a defect to be left behind. It decides which ions and electrons damage the crystal in plasma etching, ion implantation and electron microscopy, and it depends strongly on the direction of the kick.", "case": "O, bonded to 6 Mg, in MgO (rock salt structure), kicked in one direction (random direction 5, along [−0.24 −0.73 1], 37° from pointing at a bonded neighbour)", "series": ["Displacing O, bonded to 6 Mg, in MgO (rock salt structure), as the kick's direction (indexed in cubic axes) changes", "Displacing an atom X, bonded to 6 A, in crystals AX of the rock salt structure, with the kick's direction fixed (random direction 5, along [−0.24 −0.73 1], 37° from pointing at a bonded neighbour), as the crystal changes"], "method": "Born–Oppenheimer molecular dynamics in r²SCAN, in VASP (plane waves to 400 eV, the PAW files Mg, O_GW_new, the Γ point alone, no spin, and Gaussian smearing of 0.1 eV), in a cell of 184 atoms at the lattice constants of r²SCAN. One atom of the relaxed crystal is given the kick, and our own velocity Verlet integrator moves the atoms on VASP's forces. Friction on the half of the atoms that lie farthest from the kick stands in for the rest of the crystal. A trajectory ends once every atom is back on a site of its own element, though not necessarily its first one, or once the damage has stopped changing. What is left is then relaxed, and counts as damage if an atom is still out of place and the cell lies over 0.5 eV above the perfect one. The kick is raised in strides of 20%, or more while no atom gets far, and the first stride that leaves damage is halved. Where an atom first went over 1.8 bonds and came back, at under two thirds of the threshold, the kicks 9.5% on either side are tried too. In this direction the damage was watched three times as long as in others, since that of one kick had healed, or seemed to change, after the usual time.", "limits": "The nuclei are classical and start at rest, with no thermal or zero-point motion, which would blur the threshold. The electrons stay in their lowest state without spin, so excited states and doping play no part. The cell as a whole is neutral, though a vacancy and an interstitial in it can take opposite charges. Damage counts as lasting if it's still there at the end, however small the barrier to its healing, so much of it may not survive at room temperature. A stronger kick doesn't always leave more damage, and a narrow window of damage can be missed between the kicks that were tried, or below them.", "tests_of_the_method": "The cell's size, the friction and the rules for ending a trajectory were tested without DFT, on 180 thresholds in eight classical models of Si, diamond, SiC, GaN, CdTe, quartz and MgO, against longer runs in cells of about 4,000 atoms with no friction, and with the damage relaxed in both. Of the thresholds for any damage, 60% were the same and 86% within 20%, but 8% differed by over a factor of 1.5, and those for a vacancy and an interstitial did about as well. In the same models a search in steps of 9.5% found a lower window of damage in a tenth of the cases, a median 30% lower. The PAW files' errors at short range are from two free atoms' energy in r²SCAN, in VASP at 400 eV, less that with all electrons, in PySCF. Of 24 relaxed vacancy–interstitial pairs that were drawn at random (in Al2O3, AlN, GaAs, Ge, MgO, Si3N4, SiC, SiGe, SiO2), and run for 0.5 ps at about 250 K, 24 lasted. ", "lab_check": "In oxides this method missed its check against measurements. It sets r²SCAN's least threshold for a vacancy and an interstitial, over 10 to 16 directions, against one study's least threshold for each atom, as measured by irradiation with electrons: Al in Al2O3, 16.4 against 18 eV (−9%, Radiation Effects 74, 181 (1983)); O in Al2O3, 21.6 against 76 eV (−72%, Radiation Effects 74, 181 (1983)); O in MgO, 19.7 against 49 eV (−60%, J. Chem. Phys. 90, 807 (1989)). Other measurements for O in Al2O3 run from 40 to 90 eV. The median error is 60%, against a pass mark of 25%. Of the 3 pairs whose measured values differ by a factor of 1.5 or more, 3 are in the right order, against a mark of 80%, and the error in their log ratios is 81% of those ratios' size, against a mark of 50%. That is 3 of the 6 atoms that were planned, and the rest were left out for their cost and their little use in chips. Our damage may be among any element and has to last only a picosecond or less, whereas a measurement is put down to one element, and sees only defects that last far longer. The cause of the miss isn't known. These lowest pairs were each run for 0.5 ps at about 280 K and at 890 K. That of O in Al2O3 healed in one of its two runs, but the next lowest, at 23.7 eV, lasted, as did the other two.", "crystal_in_r²SCAN": {"name": "MgO (rock salt structure)", "axes_in_which_directions_are_indexed_Å": {"a": [4.195, 0.0, 0.0], "b": [0.0, 4.195, 0.0], "c": [0.0, 0.0, 4.195]}, "volume_per_atom_Å³": 9.23, "masses_Da": {"Mg": 24.3, "O": 16.0}, "shortest_distance_between_the_supercell's_images_Å": 12.9, "the_struck_atom's_bonds_Å": {"Mg": [2.1, 2.1, 2.1, 2.1, 2.1, 2.1]}, "the_struck_atom's_Bader_charge": -1.66, "mean_Bader_charges": {"Mg": 1.66, "O": -1.66}}, "direction": {"name": "random direction 5, along [−0.24 −0.73 1], 37° from pointing at a bonded neighbour", "unit_vector": [-0.194, -0.577, 0.794], "atoms_near_its_line": [{"element": "Mg", "ahead_Å": 0.41, "aside_Å": 2.06}, {"element": "Mg", "ahead_Å": 1.21, "aside_Å": 1.71}, {"element": "Mg", "ahead_Å": 1.66, "aside_Å": 1.28}, {"element": "O", "ahead_Å": 2.87, "aside_Å": 0.73}, {"element": "Mg", "ahead_Å": 3.28, "aside_Å": 1.56}, {"element": "Mg", "ahead_Å": 4.54, "aside_Å": 1.18}, {"element": "O", "ahead_Å": 4.95, "aside_Å": 1.39}]}, "threshold_displacement_energy_in_r²SCAN": {"for_any_lasting_damage": {"eV": 28.4, "between_eV": [27.1, 29.7]}, "for_a_vacancy_and_an_interstitial": {"eV": 28.4, "between_eV": [27.1, 29.7]}, "about": "Each is the middle of the two kicks that it lies between. The second needs an empty site: one that is left over when as many sites as possible are each given an atom of their own, within 0.8 of their shortest bond, or 0.65 for an atom of another element that has a nearer site. The second is usually sought up to three times the first, or 153 eV. The first also counts switched bonds and swapped atoms, if they cost over 0.5 eV. Either counts damage among any of the crystal's elements, and not only the struck one."}, "kicks_tried_in_r²SCAN": [{"kick_eV": 11.9, "outcome": "no damage: the crystal healed", "farthest_move_of_the_struck_atom_Å": 1.36, "most_kinetic_energy_of_another_atom_eV": 1.7, "fs": 56, "steps": 26, "drift_in_energy_as_percent_of_the_kick": 1.3}, {"kick_eV": 17.2, "outcome": "no damage: the crystal healed", "farthest_move_of_the_struck_atom_Å": 1.85, "most_kinetic_energy_of_another_atom_eV": 2.5, "fs": 89, "steps": 45, "drift_in_energy_as_percent_of_the_kick": 1.7}, {"kick_eV": 20.6, "outcome": "no damage: the crystal healed", "farthest_move_of_the_struck_atom_Å": 2.27, "most_kinetic_energy_of_another_atom_eV": 3.8, "fs": 114, "steps": 68, "drift_in_energy_as_percent_of_the_kick": 2.3}, {"kick_eV": 24.8, "outcome": "no damage: the crystal healed", "farthest_move_of_the_struck_atom_Å": 3.31, "most_kinetic_energy_of_another_atom_eV": 2.8, "fs": 492, "steps": 171, "drift_in_energy_as_percent_of_the_kick": 1.2}, {"kick_eV": 27.1, "outcome": "no damage: the crystal healed", "farthest_move_of_the_struck_atom_Å": 3.53, "most_kinetic_energy_of_another_atom_eV": 3.1, "fs": 309, "steps": 124, "drift_in_energy_as_percent_of_the_kick": 0.0}, {"kick_eV": 29.7, "outcome": "damage (empty sites: 1 O; atoms between sites or sharing one: 2 O)", "farthest_move_of_the_struck_atom_Å": 3.68, "most_kinetic_energy_of_another_atom_eV": 4.4, "stored_energy_eV": 10.05, "fs": 618, "steps": 212, "drift_in_energy_as_percent_of_the_kick": 2.3}], "course_of_the_weakest_damaging_kick_in_r²SCAN": {"kick_eV": 29.7, "columns": ["fs", "the struck atom's distance from its site, Å", "its kinetic energy, eV", "the cell's potential energy, eV"], "rows": [[2.97, 0.56, 27.52, 2.19], [4.17, 0.77, 25.19, 4.48], [6.03, 1.08, 20.38, 8.94], [8.75, 1.47, 15.02, 12.35], [12.78, 1.96, 12.19, 12.57], [18.32, 2.54, 6.75, 15.59], [28.86, 3.18, 3.55, 18.02], [41.2, 3.61, 1.07, 21.69], [63.37, 3.54, 0.22, 21.8], [92.53, 2.94, 0.84, 17.87], [140.23, 2.68, 0.23, 17.22], [208.08, 2.96, 0.11, 16.53], [311.68, 3.01, 0.02, 15.22], [467.09, 2.87, 0.04, 13.16]], "highest_potential_energy": {"eV": 22.37, "as_percent_of_the_kick": 75, "fs": 45.7, "the_struck_atom's_distance_from_its_site_Å": 3.67}, "most_kinetic_energy_of_another_atom": {"element": "O", "eV": 4.4, "fs": 20.4}, "closest_approaches_Å": {"Mg–Mg": 2.32, "Mg–O": 1.43, "O–O": 1.25}, "error_of_the_PAW_files_for_two_free_atoms_that_close_as_percent_of_the_kick": {"Mg–O": 0.7, "O–O": 0.3}}, "what_it_leaves_in_r²SCAN": {"kick_eV": 29.7, "the_struck_atom_ends": "on another site of its own element, 2.9 Å from its start", "empty_sites": [{"element": "O", "from_the_struck_atom's_site_Å": 0.0}], "atoms_out_of_place": 2, "those_atoms": [{"atom": "another O (number 31)", "moved_Å": 2.42, "nearest_site": "O", "from_that_site_Å": 0.71, "from_the_nearest_empty_site_or_its_periodic_image_Å": 4.47, "shares_that_site_with_number": 165, "neighbours_Å": [["O", 1.42], ["Mg", 1.92], ["Mg", 1.92], ["Mg", 1.92]]}, {"atom": "another O (number 165)", "moved_Å": 0.7, "nearest_site": "O", "from_that_site_Å": 0.7, "from_the_nearest_empty_site_or_its_periodic_image_Å": 5.8, "shares_that_site_with_number": 31, "neighbours_Å": [["O", 1.42], ["Mg", 1.92], ["Mg", 1.92], ["Mg", 1.92]]}], "atoms_that_took_a_like_atom's_site": 1, "stored_energy_eV": 10.05, "stored_as_percent_of_the_kick": 34}, "energies_by_method": {"about": "Single points in VASP, without spin, on the r²SCAN structures from the kick of 29.7 eV, each less the perfect cell's energy in the same method. They show how far the methods agree on the energies behind the threshold, and aren't thresholds themselves.", "potential_energy_of_its_highest_frame": {"r²SCAN": {"eV": 22.37}, "PBEsol": {"eV": 21.14, "percent_over_r²SCAN": -5.5}, "RPBE": {"eV": 22.33, "percent_over_r²SCAN": -0.2}, "HSE06": {"eV": 21.94, "percent_over_r²SCAN": -1.9}, "with_other_settings": {"r²SCAN on four k-points": {"eV": 22.4, "percent_over_r²SCAN": 0.1}}, "the_methods_agree_on_its_sign": true}, "energy_stored_in_the_relaxed_damage": {"r²SCAN": {"eV": 10.05}, "PBEsol": {"eV": 9.31, "percent_over_r²SCAN": -7.4}, "RPBE": {"eV": 9.8, "percent_over_r²SCAN": -2.5}, "HSE06": {"eV": 9.68, "percent_over_r²SCAN": -3.8}, "with_other_settings": {"r²SCAN on four k-points": {"eV": 10.1, "percent_over_r²SCAN": 0.4}}, "the_methods_agree_on_its_sign": true}, "spin": "In r²SCAN, a start from parallel moments on the atoms around the damage finds no lower state with spin."}, "projectiles_from_r²SCAN's_threshold_for_any_damage": {"about": "The least energy with which each could hand a free atom of this element 28.4 eV, in one head-on collision. These aren't a real ion's thresholds: it loses energy on its way in and pushes on several atoms at once, but in a compound can hand on more by way of another element's atom.", "ions_eV": {"H": 127.0, "He": 44.4, "B": 29.5, "F": 28.6, "Ar": 34.8, "As": 49.0, "Xe": 73.3}, "electron_keV": 177.0}, "structures": {"about": "Lengths are in Å, positions are Cartesian, and atoms are counted from 0.", "primitive_cell": {"symbols": ["Mg", "O"], "cell": [[0.0, 2.0975, 2.0975], [2.0975, 0.0, 2.0975], [2.0975, 2.0975, 0.0]], "positions": [[0.0, 0.0, 0.0], [2.0975, 2.0975, 2.0975]]}, "struck_atom_of_the_primitive_cell": 1, "supercell_in_primitive_vectors": [[5, -2, -3], [3, 3, -2], [4, -2, 2]], "struck_atom_of_the_supercell": {"number": 1, "starts_at": [2.098, 2.098, 2.098]}, "supercell_after_the_kick_of_29.7_eV": {"symbols": ["Mg", "O", "Mg", "O", "Mg", "O", "Mg", "O", "Mg", "O", "Mg", "O", "Mg", "O", "Mg", "O", "Mg", "O", "Mg", "O", "Mg", "O", "Mg", "O", "Mg", "O", "Mg", "O", "Mg", "O", "Mg", "O", "Mg", "O", "Mg", "O", "Mg", "O", "Mg", "O", "Mg", "O", "Mg", "O", "Mg", "O", "Mg", "O", "Mg", "O", "Mg", "O", "Mg", "O", "Mg", "O", "Mg", "O", "Mg", "O", "Mg", "O", "Mg", "O", "Mg", "O", "Mg", "O", "Mg", "O", "Mg", "O", "Mg", "O", "Mg", "O", "Mg", "O", "Mg", "O", "Mg", "O", "Mg", "O", "Mg", "O", "Mg", "O", "Mg", "O", "Mg", "O", "Mg", "O", "Mg", "O", "Mg", "O", "Mg", "O", "Mg", "O", "Mg", "O", "Mg", "O", "Mg", "O", "Mg", "O", "Mg", "O", "Mg", "O", "Mg", "O", "Mg", "O", "Mg", "O", "Mg", "O", "Mg", "O", "Mg", "O", "Mg", "O", "Mg", "O", "Mg", "O", "Mg", "O", "Mg", "O", "Mg", "O", "Mg", "O", "Mg", "O", "Mg", "O", "Mg", "O", "Mg", "O", "Mg", "O", "Mg", "O", "Mg", "O", "Mg", "O", "Mg", "O", "Mg", "O", "Mg", "O", "Mg", "O", "Mg", "O", "Mg", "O", "Mg", "O", "Mg", "O", "Mg", "O", "Mg", "O", "Mg", "O", "Mg", "O", "Mg", "O", "Mg", "O"], "cell": [[-10.4877, 4.1951, 6.2926], [2.0975, 2.0975, 12.5853], [0.0, 12.5853, 4.1951]], "positions": [[-0.01, 0.0, -0.01], [2.01, 0.0, 4.12], [-0.02, 2.1, 2.09], [2.09, 4.22, 4.2], [0.0, 6.3, 2.1], [2.1, 8.39, 4.2], [-2.1, 2.1, 4.2], [-0.02, 4.22, 6.3], [-0.01, 4.2, 4.19], [2.09, 6.3, 6.3], [-0.03, 2.13, 6.29], [2.1, 4.2, 8.39], [-4.19, 4.2, 4.2], [-2.1, 6.3, 6.29], [-2.1, 6.29, 4.19], [0.0, 8.39, 6.29], [0.0, 8.39, 4.2], [2.1, 10.48, 6.29], [-2.1, 4.21, 6.29], [0.0, 6.3, 8.39], [-0.01, 6.3, 6.29], [2.1, 8.4, 8.39], [0.0, 4.2, 8.39], [2.09, 6.29, 10.48], [-6.29, 4.2, 6.29], [-4.19, 6.29, 8.38], [-4.19, 6.3, 6.29], [-2.1, 8.39, 8.39], [-2.1, 8.39, 6.29], [-0.01, 10.48, 8.39], [-0.01, 10.48, 6.29], [3.78, 12.99, 10.08], [-4.18, 4.2, 8.38], [-2.1, 6.29, 10.49], [-2.1, 6.3, 8.39], [0.0, 8.39, 10.49], [0.0, 8.39, 8.39], [2.11, 10.5, 10.49], [-2.09, 4.19, 10.48], [0.0, 6.3, 12.58], [0.0, 6.29, 10.49], [2.09, 8.39, 12.58], [0.0, 4.19, 12.58], [2.08, 6.3, 14.68], [-8.4, 6.3, 6.28], [-6.28, 8.42, 8.37], [-6.29, 8.39, 6.29], [-4.19, 10.49, 8.4], [-4.19, 10.48, 6.3], [-2.1, 12.58, 8.39], [-2.1, 12.58, 6.29], [-0.03, 14.69, 8.39], [-8.42, 4.18, 8.36], [-6.3, 6.37, 10.41], [-6.28, 6.32, 8.36], [-4.19, 8.4, 10.49], [-4.19, 8.39, 8.39], [-2.1, 10.49, 10.49], [-2.1, 10.49, 8.39], [-0.04, 12.59, 10.49], [-0.03, 12.59, 8.36], [2.02, 14.76, 10.48], [-6.31, 4.21, 10.34], [-4.2, 6.28, 12.59], [-4.21, 6.3, 10.49], [-2.1, 8.39, 12.59], [-2.1, 8.39, 10.49], [0.0, 10.49, 12.58], [-0.01, 10.48, 10.49], [2.11, 12.58, 12.58], [-4.04, 4.18, 12.6], [-2.09, 6.3, 14.68], [-2.09, 6.3, 12.59], [0.0, 8.39, 14.68], [0.0, 8.39, 12.59], [2.1, 10.49, 14.69], [-2.07, 4.19, 14.71], [0.0, 6.3, 16.78], [0.0, 6.3, 14.68], [2.09, 8.4, 16.78], [-8.4, 8.4, 8.39], [-6.29, 10.49, 10.49], [-6.28, 10.49, 8.39], [-4.19, 12.58, 10.5], [-4.19, 12.58, 8.4], [-2.1, 14.69, 10.5], [-8.41, 6.31, 10.5], [-6.3, 8.43, 12.59], [-6.3, 8.42, 10.46], [-4.19, 10.49, 12.59], [-4.19, 10.49, 10.49], [-2.1, 12.58, 12.59], [-2.11, 12.59, 10.49], [-0.01, 14.68, 12.59], [-6.31, 6.44, 12.57], [-4.2, 8.39, 14.68], [-4.18, 8.4, 12.58], [-2.1, 10.48, 14.68], [-2.1, 10.49, 12.59], [0.0, 12.58, 14.68], [-0.01, 12.59, 12.6], [2.1, 14.68, 14.67], [-4.19, 6.28, 14.69], [-2.09, 8.39, 16.78], [-2.1, 8.39, 14.68], [0.01, 10.48, 16.78], [0.0, 10.48, 14.68], [2.1, 12.58, 16.78], [-8.38, 12.56, 8.41], [-6.29, 14.68, 10.49], [-6.26, 14.68, 8.42], [-4.19, 16.78, 10.49], [-8.39, 10.49, 10.49], [-6.29, 12.59, 12.59], [-6.29, 12.58, 10.49], [-4.2, 14.68, 12.59], [-4.19, 14.69, 10.5], [-2.1, 16.78, 12.59], [-8.42, 8.42, 12.58], [-6.29, 10.49, 14.68], [-6.29, 10.5, 12.58], [-4.19, 12.58, 14.68], [-4.19, 12.59, 12.59], [-2.09, 14.68, 14.68], [-2.1, 14.68, 12.59], [0.0, 16.78, 14.68], [-8.4, 6.3, 14.67], [-6.29, 8.39, 16.78], [-6.29, 8.4, 14.69], [-4.19, 10.48, 16.78], [-4.19, 10.49, 14.68], [-2.07, 12.56, 16.78], [-2.1, 12.58, 14.68], [0.0, 14.68, 16.77], [0.0, 14.68, 14.68], [2.09, 16.78, 16.76], [-6.29, 6.3, 16.79], [-4.19, 8.39, 18.86], [-4.19, 8.39, 16.77], [-2.09, 10.48, 18.88], [-2.09, 10.48, 16.78], [0.0, 12.58, 18.88], [0.0, 12.57, 16.78], [2.07, 14.68, 18.85], [-8.39, 14.68, 10.49], [-6.29, 16.78, 12.54], [-8.39, 12.59, 12.59], [-6.29, 14.69, 14.69], [-6.29, 14.67, 12.58], [-4.2, 16.78, 14.69], [-8.39, 10.49, 14.68], [-6.29, 12.55, 16.78], [-6.29, 12.58, 14.67], [-4.12, 14.6, 16.79], [-4.19, 14.68, 14.7], [-2.06, 16.78, 16.78], [-8.4, 8.39, 16.77], [-6.3, 10.49, 18.87], [-6.29, 10.48, 16.78], [-4.18, 12.57, 18.88], [-4.16, 12.56, 16.78], [-2.08, 14.67, 18.89], [-2.07, 14.65, 16.78], [0.0, 16.78, 18.88], [-8.4, 14.7, 14.68], [-5.88, 16.38, 17.18], [-8.4, 12.57, 16.78], [-6.28, 14.61, 18.96], [-6.28, 14.54, 16.79], [-4.11, 16.77, 18.96], [-8.39, 10.49, 18.88], [-6.29, 12.57, 20.99], [-6.29, 12.56, 18.9], [-4.18, 14.67, 20.99], [-4.18, 14.67, 18.89], [-2.07, 16.78, 21.0], [-8.54, 16.79, 16.77], [-6.29, 18.87, 18.87], [-8.37, 14.68, 18.88], [-6.29, 16.78, 21.01], [-6.28, 16.76, 19.03], [-4.19, 18.88, 20.98], [-8.4, 16.78, 20.98], [-6.3, 18.87, 23.06]]}}, "run_times": ["r²SCAN relaxation of the crystal's own cell in VASP (2 atoms): 17 s on 16 vCPUs (AMD EPYC).", "r²SCAN relaxation in VASP (184 atoms): 409 s on 32 vCPUs (AMD EPYC).", "a leg of a r²SCAN trajectory in VASP, 13 runs (184 atoms): 457 to 3,680 s each on 32 vCPUs (AMD EPYC, Intel Xeon).", "r²SCAN relaxation after a trajectory, in VASP (184 atoms): 486 s on 32 vCPUs (AMD EPYC).", "single points in VASP (r²SCAN, PBEsol, RPBE), 3 runs (184 atoms): 139 to 186 s each on 32 vCPUs (AMD EPYC, Intel Xeon).", "single point in VASP (r²SCAN), 4 runs (184 atoms): 210 to 419 s each on 32 vCPUs (AMD EPYC, Intel Xeon).", "single points in VASP (r²SCAN, HSE06), 3 runs (184 atoms): 675 to 914 s each on 32 vCPUs (AMD EPYC, Intel Xeon).", "r²SCAN single point in VASP, with Bader's charges by critic2 (184 atoms): 137 s on 32 vCPUs (AMD EPYC)."]}